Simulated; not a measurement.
{"formula": "LiBaF3", "space_group": "Pm-3m", "property": "vacancy", "of": {"defect": "F vacancy", "charge": 0}, "method": {"name": "r²SCAN supercell, relaxed in a fixed cell", "program": "dft", "known_error": "In 25 pure metals the vacancy's energy was 0.3 eV from the measured one on average and up to 1.1 eV off, and five vacancies other than O's in compounds with a gap were 0.2 to 1.1 eV too low; no alloy or metallic compound was checked, and of magnetic compounds only two oxides, whose O vacancies were 0.3 and 0.9 eV too high."}, "notes": ["It is in a supercell of 80 atoms that repeats every 11.3 Å.", "In the compound the chemical potential of F is at most its element's, and wherever it is lower, the vacancy costs less by as much.", "Only the neutral defect was calculated, though in a crystal with a gap a charged one may cost less.", "The remaining notes are on the crystal's structure and ground state.", "The gap of a halide in r²SCAN is typically 25 to 35% too narrow, by our tests."], "structure": {"cell": {"a": 3.982}, "sites": [["Li", "1a", 0, 0, 0], ["Ba", "1b", 0.5, 0.5, 0.5], ["F", "3d", 0.5, 0, 0]], "relaxed_in": "r²SCAN", "starting_structure": "a calculated one from the Materials Project"}, "values": {"formation_energy_with_its_atom_put_in_its_element_eV": 6.97, "the_same_with_no_atom_moved_eV": 7.0, "element_as": "F₂ molecules", "change_of_net_moment_muB": 1.0}, "ground_state": {"method": "r²SCAN", "program": "dft", "energy_above_hull_meV_per_atom": 0, "magnetic_order": "none"}, "notes_on_the_results": {"notes": ["Relaxing moves the nearest atoms: 2 Li by 0.08 Å outwards.", "The crystal's gap in r²SCAN is 7.40 eV, and the vacancy leaves 1.0 electrons in it, about 5.9 eV above the valence band.", "A learned potential (PET-OMat) gave DFT its first guess, and found no other low minimum by pushing the atoms around this vacancy."]}, "run_times": {"this_property": ["The learned potential PET-OMat, relaxations of a supercell with a vacancy (79 atoms, 1 defect position): 43 s on 16 vCPUs (AMD EPYC).", "r²SCAN relaxation in a fixed cell, 3 runs (2×2×2 k-mesh): from 13 s (80 atoms, 4 steps) to 26 s (79 atoms, spin-polarised, 4 steps) on 16 vCPUs (AMD EPYC), summing to 57 s.", "r²SCAN single point, 4 runs (79 atoms, spin-polarised): from 19 s (2×2×2 k-mesh) to 30 s (16 k-points) on 16 vCPUs (AMD EPYC), summing to 95 s.", "r²SCAN single point (5 atoms, 256 k-points): 5 s on 4 vCPUs (AMD EPYC).", "r²SCAN single point (5 atoms, 128 k-points): 3 s on 4 vCPUs (AMD EPYC).", "Together these used 53 vCPU-minutes.", "Its runs, timed or not, include those on the perfect crystal, but not any shared ones behind its element's energy."]}}